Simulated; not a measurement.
{"formula": "TlCaIn2Br5", "space_group": "Cmc2_1", "property": "electric field gradients and quadrupole couplings", "method": {"name": "r²SCAN+rVV10", "program": "dft", "known_error": "In our tests on 74 crystals, 83 quadrupole couplings of various elements lay typically 10% from the measured ones, and within 25% four times in five, though small ones can be far off."}, "notes": ["The gradients are for atoms at rest. Vzz is the tensor's principal value of largest size. A coupling is the size of eQVzz/h, for the isotope's tabulated quadrupole moment Q (Stone, IAEA, INDC(NDS)-0833, 2021). A site's number counts its element's sites in the structure's order.", "Spin–orbit coupling is left out, which can move the gradients at and beside Tl and In. In our tests it moved some heavy elements' by next to nothing, and Bi's in Bi₂Se₃ by over half.", "We haven't compared a gradient at Tl with measurement, so the known error doesn't cover it.", "The remaining notes are on the crystal's structure and ground state.", "Without spin–orbit coupling, the gap in r²SCAN+rVV10 of a halide of Tl or Pb is typically about 10% too narrow.", "With spin–orbit coupling a gap in r²SCAN+rVV10 is usually too narrow, so it needn't be nearer the real one than the gap without."], "caution": "Some of these results are doubtful; see the notes after them.", "values": {"sites": {"Tl": {"Vzz_1e21_V_per_m2": -10.4, "asymmetry": 0.3}, "Ca": {"Vzz_1e21_V_per_m2": -0.36, "asymmetry": 0.6, "isotope": "43Ca", "quadrupole_coupling_size_MHz": 0.358, "highest_NQR_line_MHz": 0.074}, "In1": {"Vzz_1e21_V_per_m2": -3.32, "asymmetry": 0.29, "isotope": "115In", "quadrupole_coupling_size_MHz": 61.9, "highest_NQR_line_MHz": 10.3}, "In2": {"Vzz_1e21_V_per_m2": -2.05, "asymmetry": 0.74, "isotope": "115In", "quadrupole_coupling_size_MHz": 38.3, "highest_NQR_line_MHz": 6.09}, "Br1": {"Vzz_1e21_V_per_m2": -6.9, "asymmetry": 0.08, "Vzz_axis": "at 83° to its shortest bond (to In)", "isotope": "79Br", "quadrupole_coupling_size_MHz": 51.5, "highest_NQR_line_MHz": 25.8}, "Br2": {"Vzz_1e21_V_per_m2": 3.41, "asymmetry": 0.27, "Vzz_axis": "at 76° to its shortest bond (to Ca)", "isotope": "79Br", "quadrupole_coupling_size_MHz": 25.4, "highest_NQR_line_MHz": 12.9}, "Br3": {"Vzz_1e21_V_per_m2": 4.18, "asymmetry": 0.06, "Vzz_axis": "towards a neighbouring Tl", "isotope": "79Br", "quadrupole_coupling_size_MHz": 31.2, "highest_NQR_line_MHz": 15.6}, "Br4": {"Vzz_1e21_V_per_m2": 5.02, "asymmetry": 0.3, "Vzz_axis": "at 71° to its shortest bond (to Ca)", "isotope": "79Br", "quadrupole_coupling_size_MHz": 37.5, "highest_NQR_line_MHz": 19.0}, "Br5": {"Vzz_1e21_V_per_m2": 5.01, "asymmetry": 0.86, "Vzz_axis": "at 87° to its shortest bond (to Ca)", "isotope": "79Br", "quadrupole_coupling_size_MHz": 37.4, "highest_NQR_line_MHz": 20.9}}}, "structure": {"cell": {"a": 4.148, "b": 19.91, "c": 15.441}, "sites": [["Tl", "4a", 0, 0.0758, 0], ["Ca", "4a", 0, 0.2314, 0.4214], ["In", "4a", 0, 0.3804, 0.1523], ["In", "4a", 0, 0.4585, 0.8389], ["Br", "4a", 0, -0.0097, 0.7002], ["Br", "4a", 0, 0.1006, 0.4983], ["Br", "4a", 0, 0.2318, 0.0452], ["Br", "4a", 0, 0.308, 0.8005], ["Br", "4a", 0, 0.3672, 0.3639]], "relaxed_in": "r²SCAN+rVV10", "starting_structure": "a calculated one from the Alexandria database"}, "ground_state": {"method": "r²SCAN+rVV10", "program": "dft", "energy_above_hull_meV_per_atom": 79, "magnetic_order": "none"}, "notes_on_the_results": {"notes": ["By Löwdin's projections, Br1's p orbital along the axis of Vzz holds 1.84 electrons, and the two across it 1.76 each on average; Br4's p orbital along the axis of Vzz holds 1.77 electrons, and the two across it 1.84 each on average; Br5's p orbital along the axis of Vzz holds 1.75 electrons, and the two across it 1.82 each on average. These counts move charge from anions to cations, so they compare only between sites with like neighbours, and to about 0.03 electron. In our tests an imbalance of under 0.2 electron followed the gradient poorly.", "Where the asymmetry is near 1, Vzz's sign and axis say little.", "The remaining notes are on the crystal's structure and ground state.", "The crystal's relaxation moved far from the starting structure."]}, "run_times": {"this_property": ["r²SCAN+rVV10 single point with electric field gradients (18 atoms, 80 k-points): 29 s on 16 vCPUs (Intel Xeon).", "r²SCAN+rVV10 single point (18 atoms, 80 k-points): 34 s on 16 vCPUs (Intel Xeon).", "Together these used 17 vCPU-minutes."]}}